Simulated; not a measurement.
{"formula": "Pb2CeFeO6", "space_group": "R3", "property": "magnetic ground state among collinear orders", "method": {"name": "r²SCAN+U (U = 1 eV on Ce and 2.5 eV on Fe)", "program": "dft", "known_error": "On oxides and halides with a U in our tests, it told rightly whether a magnet has a net moment or is an antiferromagnet in 158 of 184, missed measured ordered moments by 0.3 μB on average, and gave an order to 10 of 11 that really have none."}, "notes": ["The moments are spins alone, and a site's is that within a sphere whose radius is about 0.4 of its atom's shortest bond.", "A label such as Pb1 counts that element's sites, in the structure's order.", "The values with spin–orbit coupling rest on a further run, with no atom moved and the spins started along c. All the others leave it out.", "In our tests on oxides, the gap in r²SCAN with a U missed measured ones by 0.5 eV on average, and was about as often too wide as too narrow."], "caution": "Some of these results are doubtful; see the notes after them.", "structure": {"cell": {"a": 5.806, "c": 14.737}, "sites": [["Pb", "3a", 0, 0, 0], ["Pb", "3a", 0, 0, 0.4876], ["Ce", "3a", 0, 0, 0.2211], ["Fe", "3a", 0, 0, 0.7183], ["O", "9b", 0.0784, 0.7085, 0.293], ["O", "9b", 0.098, 0.337, 0.7845]], "relaxed_in": "r²SCAN+U (U = 1 eV on Ce and 2.5 eV on Fe)", "starting_structure": "a calculated one from the Alexandria database"}, "values": {"magnetic_order": "antiferromagnetic", "kind_of_order_is_decided_in_this_method": true, "net_moment_μB_per_formula_unit": 0.0, "site_moments_μB": {"Pb1": [0.12, -0.12], "Fe": [3.97, -3.97], "O1": [0.1, -0.1], "O2": [0.06, -0.06]}, "with_spin_orbit": {"sizes_of_spin_moments_μB": {"Fe": 3.97}}, "without_it_on_the_same_k_points": {"sizes_of_spin_moments_μB": {"Fe": 3.97}}, "list_of_orders": [{"order": "the ground state's order (spins opposed in none of the Fe–Fe pairs at 5.81 Å and all at 5.95 Å)", "energy_meV_per_magnetic_atom": -12.9}, {"order": "spins opposed in 2/3 of the Fe–Fe pairs at 5.81 Å and 2/3 at 5.95 Å", "energy_meV_per_magnetic_atom": -1.5}, {"order": "parallel spins", "energy_meV_per_magnetic_atom": 0}, {"order": "spins opposed in 2/3 of the Fe–Fe pairs at 5.81 Å and 1/3 at 5.95 Å", "energy_meV_per_magnetic_atom": 5.3}]}, "ground_state": {"method": "r²SCAN+U", "program": "dft", "energy_above_hull_meV_per_atom": 198}, "notes_on_the_results": {"notes": ["By their coarse meshes of k-points, the list's energies can be several meV off.", "Spins are parallel out to 5.81 Å, and opposed in all of the Fe–Fe pairs at 5.95 Å and in all at 8.31 Å. The spins form alternating (001) layers, 4.9 Å apart.", "This is the lowest state found from five collinear starts. The list's distances and energies, per Fe, are from rougher runs with fewer k-points, on the structure relaxed from parallel spins. With the full k-points, and relaxed only where that promised a gain, this state lies 13.0 meV per Fe below parallel spins. Relaxing this order promised next to no gain, so its structure is the one to which the parallel start relaxed. The list leaves out the state without moments, which lies at +2560.", "The electrons with a U may settle in several states, and this is the lowest that a search found in this cell."]}}